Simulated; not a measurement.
{"property": "binding energies and charge levels of a defect pair", "host": "cubic BN", "formula": "BN", "space_group": "F-43m", "defect": "Si on a site of B next to a vacancy of B", "symbol": "Si_B–v_B", "method": "The defects' values and the gaps are calculated by DFT, and not measured. The main ones are the hybrid HSE06's, with PBE0's and r²SCAN's beside them where those were obtained. The program is the DFT code, a plane-wave PAW code, at 420 eV, with one mean-value k-point in each supercell. In every functional the cell is held at r²SCAN's lattice, and the host's sites and the distances between them are r²SCAN's. At each charge r²SCAN relaxed many starts in the small cell (sites, bonds made or broken, spins and random moves), and the best of those in the main cell. HSE06 then relaxed the best few at the charges that might be stable, with further starts where a carrier might settle on one atom. PBE0, whose gap is wider, relaxed HSE06's lowest states again. Charged cells have Kumagai and Oba's correction (Phys. Rev. B 89, 195205), by our own code, with the static permittivity. Band edges are the perfect crystal's in the same functional, a hybrid's from a coarse mesh plus r²SCAN's change to a fine one, and they aren't shifted to the measured gap. As a check of the size, r²SCAN's lowest structures were relaxed again in the large cell. There is no spin–orbit coupling, dispersion term or vibrational energy. Each run's spin is collinear and fixed. Open shells with no net spin were tried only on dangling bonds in a covalent crystal, or where some moments had turned over by themselves. Holes on separate anions were mostly tried only with parallel spins, so their net spin is undecided.", "known_error": "Against 60 measured levels of pairs, most of them in Si and none a deep one in an oxide, this method's HSE06 missed by 0.09 eV on average and by at most 0.42, so close levels or spins may be in the wrong order, and 14 of the 60 came out metastable or at or beyond a band's edge. Against 18 measured binding energies HSE06 missed by 0.21 eV on average and by at most 0.74, nearly always binding too strongly. Other functionals' values weren't checked against measurements. Levels in wide-gap oxides and nitrides are probably less sure, since they move with the share of exact exchange. The large cell moved about 95% of r²SCAN's levels and bindings by 0.09 eV or less, though it tends to move a layered host's further. Searching 61 defects again, with three times the random moves, found a lower state in HSE06 for 5 of them, by 0.2 to 0.5 eV, and at 7 of 183 stable charges.", "definitions": "The two parts are nearest neighbours of their kinds of site, and an interstitial lies beside its partner or on an atom beside it. A binding energy is the separate parts' energy less the pair's, so it's positive where they attract. At a fixed charge the parts share it in the cheapest way that their counted states allow, which may leave a hole (h⁺) or an electron (e⁻) to the crystal. At a given Fermi level each has its own stable charge, and electrons come and go at that level. A neutral defect is the lowest of its neutral state and its charged ones with their carriers given to the crystal, at the band's edge or self-trapped. Each charge has the lowest sites, shape and spin that were found for it, so a level may join states on unlike sites. Levels are thermodynamic. Stable charges, structures and unlabelled values are HSE06's. A level at or just beyond an edge is of a localised state, and may lie inside the real gap, above all where HSE06's is too narrow. Another functional's values are for the same charges, from its own valence band, and may lie outside its own gap. They're left out where no such state was obtained in it, or its lowest isn't counted. A state isn't counted if a carrier has over 30% of its weight spread on the far half of the atoms, so shallow, hydrogen-like levels are missing, and such a donor or acceptor shows as charged across the gap. Nor is one in which the host breaks down at an extreme charge, by joining its anions with more holes than the parts bring or by further atoms leaving their sites, though most that have a milder charge's shape do count, as do most pairs with v_O at +2. Such states weren't searched in full. A state's energy is its cell's less the perfect cell's, with its electrons exchanged at the valence band's top and no reservoir for its atoms. Its nearest atoms are in Å from its middle. An atom's moment is the spin in its share of the cell, which can be a neighbour's dangling bond's. A small v is a vacancy.", "notes_with_values_in_HSE06_unless_they_name_another_method": ["Some of these results are doubtful; see the notes after them."], "band_gap_eV": {"HSE06": 5.79, "PBE0": 6.56, "r2SCAN": 5.0}, "binding_energies": {"at_fixed_charge": [{"reaction": "Si_B(+1) + v_B(0) → Si_B–v_B(+1)", "binding_eV": {"HSE06": 0.3, "PBE0": 0.3, "r2SCAN": 0.3, "r2SCAN_in_the_large_cell": 0.3}}, {"reaction": "Si_B(+1) + v_B(-1) → Si_B–v_B(0)", "binding_eV": {"HSE06": 1.4, "PBE0": 1.4, "r2SCAN": 1.37, "r2SCAN_in_the_large_cell": 1.4}}, {"reaction": "Si_B(+1) + v_B(-2) → Si_B–v_B(-1)", "binding_eV": {"HSE06": 2.14, "PBE0": 2.15, "r2SCAN": 2.08, "r2SCAN_in_the_large_cell": 2.06}}, {"reaction": "Si_B(+1) + v_B(-3) → Si_B–v_B(-2)", "binding_eV": {"HSE06": 2.63, "PBE0": 2.63, "r2SCAN": 2.58, "r2SCAN_in_the_large_cell": 2.6}}], "by_fermi_level_in_HSE06": [{"fermi_level": "the valence band's top", "reaction": "Si_B(+1) + v_B(+1) + e⁻ → Si_B–v_B(+1)", "binding_eV": {"HSE06": 0.04}}, {"fermi_level": "mid-gap", "reaction": "Si_B(+1) + v_B(-2) → Si_B–v_B(-1)", "binding_eV": {"HSE06": 2.14}}, {"fermi_level": "the conduction band's bottom", "reaction": "Si_B(-1) + v_B(-3) → Si_B–v_B(-2) + 2 e⁻", "binding_eV": {"HSE06": 2.5}}], "between_neutral_defects_in_HSE06": {"binding_eV": {"HSE06": 4.92}, "with_their_carriers_in_the_crystal": []}, "further_apart_in_r2SCAN": {"charge": -2, "about": "Some pairings beyond nearest neighbours, on the nearest pair's kinds of site, each relaxed once at its spin, with no search. A negative energy means that it's bound more strongly.", "pairings": [{"sites_apart_Å": 3.61, "energy_above_the_nearest_pair_eV": {"r2SCAN": 0.8}}]}}, "stable_charges_in_HSE06": [1, 0, -1, -2], "charge_transition_levels": [{"transition": "(+1/0)", "above_valence_band_eV": {"HSE06": 1.13, "PBE0": 1.51, "r2SCAN": 0.59, "r2SCAN_in_the_large_cell": 0.58}, "below_conduction_band_in_HSE06_eV": 4.66}, {"transition": "(0/-1)", "above_valence_band_eV": {"HSE06": 2.12, "PBE0": 2.48, "r2SCAN": 1.64, "r2SCAN_in_the_large_cell": 1.68}, "below_conduction_band_in_HSE06_eV": 3.67}, {"transition": "(-1/-2)", "above_valence_band_eV": {"HSE06": 3.02, "PBE0": 3.4, "r2SCAN": 2.52, "r2SCAN_in_the_large_cell": 2.47}, "below_conduction_band_in_HSE06_eV": 2.77}], "parts_alone": {"Si_B": {"stable_charges_in_HSE06": [1, -1], "charge_transition_levels": [{"transition": "(+1/-1)", "above_valence_band_eV": {"HSE06": 5.73, "PBE0": 6.11, "r2SCAN": 5.1, "r2SCAN_in_the_large_cell": 5.09}, "below_conduction_band_in_HSE06_eV": 0.06}], "levels_of_metastable_charges_between": [{"transition": "(+1/0)", "above_valence_band_eV": {"HSE06": 5.76, "PBE0": 6.21, "r2SCAN": 5.07}, "below_conduction_band_in_HSE06_eV": 0.03}, {"transition": "(0/-1)", "above_valence_band_eV": {"HSE06": 5.7, "PBE0": 6.01, "r2SCAN": 5.12}, "below_conduction_band_in_HSE06_eV": 0.09}]}, "v_B": {"stable_charges_in_HSE06": [1, 0, -1, -2, -3], "charge_transition_levels": [{"transition": "(+1/0)", "above_valence_band_eV": {"HSE06": 0.26, "PBE0": 0.63, "r2SCAN": -0.21, "r2SCAN_in_the_large_cell": -0.21}, "below_conduction_band_in_HSE06_eV": 5.54}, {"transition": "(0/-1)", "above_valence_band_eV": {"HSE06": 2.24, "PBE0": 2.62, "r2SCAN": 1.66, "r2SCAN_in_the_large_cell": 1.68}, "below_conduction_band_in_HSE06_eV": 3.55}, {"transition": "(-1/-2)", "above_valence_band_eV": {"HSE06": 2.86, "PBE0": 3.23, "r2SCAN": 2.35, "r2SCAN_in_the_large_cell": 2.34}, "below_conduction_band_in_HSE06_eV": 2.93}, {"transition": "(-2/-3)", "above_valence_band_eV": {"HSE06": 3.51, "PBE0": 3.88, "r2SCAN": 3.01, "r2SCAN_in_the_large_cell": 3.02}, "below_conduction_band_in_HSE06_eV": 2.29}]}}, "states": [{"method": "HSE06", "charge": 2, "stable_for_fermi_levels_eV": null, "net_spin_μB": 0, "structure": "One Si lies on a 4-fold site of B, with 4 N at 1.67 to 1.72 Å. A 4-fold site of B is empty, 2.46 Å from the Si.", "energy_eV": {"HSE06": -314.229}, "of_which_Kumagai_Oba_correction_eV": 0.819}, {"method": "HSE06", "charge": 1, "stable_for_fermi_levels_eV": [0.0, 1.13], "net_spin_μB": 3, "structure": "One Si lies on a 4-fold site of B, with 4 N at 1.65 to 1.71 Å. A 4-fold site of B is empty, 2.49 Å from the Si. Its largest moments, in μB, are 0.71 on N, 0.70 on N, 0.69 on N and 0.29 on N.", "energy_eV": {"HSE06": -316.0}, "of_which_Kumagai_Oba_correction_eV": 0.228, "nearest_atoms": ["Si -0.88 0.88 0.00", "N 0.04 -0.04 -1.03", "N 0.05 1.89 0.98", "N -1.89 -0.05 0.98", "N -1.89 1.89 -0.95", "N 1.88 -1.88 -1.01", "N 1.89 0.13 1.02", "N -0.13 -1.89 1.02"], "next_state_found": {"method": "HSE06", "higher_by_eV": {"HSE06": 0.08}, "net_spin_μB": 1, "structure": "One Si lies on a 4-fold site of B, with 4 N at 1.64 to 1.71 Å. A 4-fold site of B is empty, 2.48 Å from the Si. Its largest moments, in μB, are 0.72 on N, -0.72 on N, 0.70 on N and 0.11 on N. With opposed moments it may be a broken-symmetry stand-in, in which case the true spin state and the gaps to other spins may differ."}}, {"method": "HSE06", "charge": 0, "stable_for_fermi_levels_eV": [1.13, 2.12], "net_spin_μB": 2, "structure": "One Si lies on a 4-fold site of B, with 4 N at 1.62 to 1.72 Å. A 4-fold site of B is empty, 2.47 Å from the Si. Its largest moments, in μB, are 0.68 on N, 0.48 on N and 0.43 on N.", "energy_eV": {"HSE06": -314.866}, "of_which_Kumagai_Oba_correction_eV": 0, "nearest_atoms": ["Si -0.87 0.87 -0.02", "N 0.00 0.00 -1.07", "N -0.09 -1.85 1.02", "N -1.90 -0.04 0.99", "N 0.04 1.90 0.99", "N 1.85 0.10 1.02", "N -1.90 1.90 -0.94", "N 1.87 -1.87 -0.99"]}, {"method": "HSE06", "charge": -1, "stable_for_fermi_levels_eV": [2.12, 3.02], "net_spin_μB": 1, "structure": "One Si lies on a 4-fold site of B, with 4 N at 1.62 to 1.74 Å. A 4-fold site of B is empty, 2.44 Å from the Si. Its largest moments, in μB, are 0.71 on N.", "energy_eV": {"HSE06": -312.743}, "of_which_Kumagai_Oba_correction_eV": 0.268, "nearest_atoms": ["Si -0.86 -0.86 0.01", "N -0.01 -0.01 1.09", "N -1.91 0.04 -0.98", "N 0.04 -1.91 -0.98", "N -0.12 1.85 -0.99", "N 1.85 -0.12 -0.99", "N 1.86 1.86 1.00", "N -1.90 -1.90 0.94"]}, {"method": "HSE06", "charge": -2, "stable_for_fermi_levels_eV": [3.02, 5.79], "net_spin_μB": 0, "structure": "One Si lies on a 4-fold site of B, with 4 N at 1.61 to 1.75 Å. A 4-fold site of B is empty, 2.44 Å from the Si.", "energy_eV": {"HSE06": -309.719}, "of_which_Kumagai_Oba_correction_eV": 1.073, "nearest_atoms": ["Si -0.01 0.86 -0.86", "N -1.09 0.03 -0.03", "N 0.98 -0.03 -1.91", "N 0.98 1.92 0.03", "N -0.99 -1.85 1.85", "N 1.00 -1.84 -0.13", "N 1.00 0.13 1.84", "N -0.94 1.90 -1.90"]}], "search": {"charges_tried": [-4, -3, -2, -1, 0, 1, 2], "r2SCAN_relaxations_in_the_small_cell": 375, "r2SCAN_relaxations_in_the_main_cell": 28, "HSE06_relaxations": 8}, "host_crystal": {"lattice": "relaxed in r²SCAN", "primitive_cell_Å": ["1.8048 -1.8048 0.0000", "-1.8048 0.0000 -1.8048", "1.8048 1.8048 0.0000"], "atoms_Å": ["B 0.0000 0.0000 0.0000", "N 0.9024 -0.9024 -0.9024"], "static_permittivity_in_r2SCAN_xx_yy_zz": [6.9, 6.9, 6.9], "supercells": {"small": {"atoms": 96, "nearest_image_Å": 8.8}, "main": {"atoms": 216, "nearest_image_Å": 10.8, "matrix": [[-3, 0, 3], [-3, 0, -3], [-3, -6, -3]], "k_point": [0.23, -0.23, -0.25]}, "large": {"atoms": 512, "nearest_image_Å": 14.4}}}, "notes_on_the_results": {"notes_with_values_in_HSE06_unless_they_name_another_method": ["Si_B–v_B(+1) has another spin within 0.1 eV, so its spin is undecided.", "v_B(+1) has another spin within 0.1 eV, so its spin is undecided.", "v_B(-3) has a charge correction of 2.6 eV, so its energy is less sure."]}, "run_times": ["search of many r²SCAN relaxations, four at a time, in the small cell, 12 runs (95 to 96 atoms): 361 to 975 s each on 16 vCPUs (AMD EPYC).", "r²SCAN relaxation, in the main cell, 30 runs: 24 to 140 s each on 8 vCPUs (AMD EPYC).", "HSE06 band edges, in the primitive cell (2 atoms): 5 s on 32 vCPUs (AMD EPYC).", "r²SCAN band edges, in the primitive cell, 2 runs (2 atoms): 6 to 28 s each on 32 vCPUs (AMD EPYC).", "HSE06 relaxation, in the main cell, 9 runs: 4 to 10 s each on one H100.", "r²SCAN relaxation, in the large cell, 5 runs: 4 to 9 s each on one H100.", "PBE0 relaxation, in the main cell, 5 runs: 4 to 9 s each on one H100.", "PBE0 band edges, in the primitive cell (2 atoms): 5 s on 32 vCPUs (AMD EPYC)."]}